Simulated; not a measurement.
{"formula": "Fe2Ge", "space_group": "I4/mmm", "property": "Bader charges", "method": {"name": "r²SCAN, with Bader's analysis of the density", "program": "our DFT code", "known_error": "In our tests on over 100 crystals, our DFT code's and VASP's mean charges of an element differed by 0.01 e in the median, and by about 0.3 e at most, in perchlorates, where our DFT code's match a calculation with all the electrons."}, "notes": ["A Bader charge is not an oxidation state: in a salt it's usually smaller, and in an alloy it also counts how the atoms share the space.", "Our own script averages the atoms' charges, and gives any maximum of the density on a bond between two like atoms of a non-metal or metalloid to those atoms.", "Electrons between the atoms, as in an electride, count as an atom's unless the density has a maximum there.", "The remaining notes are on the crystal's structure and ground state.", "r²SCAN puts the magnetic metals Cr, Fe and Co too low in energy beside many of their compounds, so one that has been made can seem unstable, most of all where that element is among its competing phases.", "r²SCAN can give a metal moments that are too large, or that the real one lacks, and can choose the wrong order."], "values": {"mean_charges_e": {"Fe": 0.16, "Ge": -0.32}, "mean_basin_volumes_Å3": {"Fe": 11.5, "Ge": 15.0}}, "structure": {"cell": {"a": 3.133, "c": 7.755}, "sites": [["Fe", "4e", 0, 0, 0.3303], ["Ge", "2a", 0, 0, 0]], "relaxed_in": "r²SCAN", "starting_structure": "a calculated one from the Alexandria database"}, "ground_state": {"method": "r²SCAN", "program": "our DFT code", "energy_above_hull_meV_per_atom": 86, "magnetic_order": "ferromagnetic"}, "run_times": {"this_property": ["Our DFT code, r²SCAN single point with Bader charges (3 atoms, 5,400 k-points, spin-polarised): 40 s on 4 vCPUs (Intel Xeon)."]}}